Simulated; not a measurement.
{"formula": "Tl2MgF4", "space_group": "I4/mmm", "property": "electric field gradients and quadrupole couplings", "method": {"name": "r²SCAN", "program": "dft", "known_error": "In our tests on 74 crystals, 83 quadrupole couplings of various elements lay typically 10% from the measured ones, and within 25% four times in five, though small ones can be far off."}, "notes": ["The gradients are for atoms at rest. Vzz is the tensor's principal value of largest size. A coupling is the size of eQVzz/h, for the isotope's tabulated quadrupole moment Q (Stone, IAEA, INDC(NDS)-0833, 2021). A site's number counts its element's sites in the structure's order.", "Spin–orbit coupling is left out, which can move the gradients at and beside Tl. In our tests it moved some heavy elements' by next to nothing, and Bi's in Bi₂Se₃ by over half.", "We haven't compared a gradient at Tl with measurement, so the known error doesn't cover it.", "The remaining notes are on the crystal's structure and ground state.", "Without spin–orbit coupling, the gap in r²SCAN of a halide of Tl or Pb is typically about 10% too narrow.", "With spin–orbit coupling a gap in r²SCAN is usually too narrow, so it needn't be nearer the real one than the gap without."], "values": {"sites": {"Tl": {"Vzz_1e21_V_per_m2": 3.58, "asymmetry": 0.0}, "Mg": {"Vzz_1e21_V_per_m2": -0.71, "asymmetry": 0.0, "Vzz_axis": "along c (towards a neighbouring F)", "isotope": "25Mg", "quadrupole_coupling_size_MHz": 3.39, "highest_NQR_line_MHz": 1.02}, "F1": {"Vzz_1e21_V_per_m2": 3.24, "asymmetry": 0.1}, "F2": {"Vzz_1e21_V_per_m2": 1.06, "asymmetry": 0.0}}}, "structure": {"cell": {"a": 4.001, "c": 14.271}, "sites": [["Tl", "4e", 0, 0, 0.3493], ["Mg", "2a", 0, 0, 0], ["F", "4c", 0, 0.5, 0], ["F", "4e", 0, 0, 0.1385]], "relaxed_in": "r²SCAN", "starting_structure": "a calculated one, made by putting other elements into a structure from the Materials Project or the Crystallography Open Database and relaxing it with the learned potential PET-OMat"}, "ground_state": {"method": "r²SCAN", "program": "dft", "energy_above_hull_meV_per_atom": 0, "magnetic_order": "none"}, "run_times": {"this_property": ["r²SCAN single point with electric field gradients (7 atoms, 400 k-points): 10 s on 4 vCPUs (Intel Xeon)."]}}